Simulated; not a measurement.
{"formula": "CaMoO4", "space_group": "C2/m", "property": "Bader charges", "method": {"name": "r²SCAN, with Bader's analysis of the density", "program": "our DFT code", "known_error": "In our tests on over 100 crystals, our DFT code's and VASP's mean charges of an element differed by 0.01 e in the median, and by about 0.3 e at most, in perchlorates, where our DFT code's match a calculation with all the electrons."}, "notes": ["Sites are numbered by element in the order of the structure's list, and are given only where an element's atoms differ by 0.05 e or more.", "A Bader charge is not an oxidation state: in a salt it's usually smaller, and in an alloy it also counts how the atoms share the space.", "Our own script averages the atoms' charges, and gives any maximum of the density on a bond between two like atoms of a non-metal or metalloid to those atoms.", "The remaining notes are on the crystal's structure and ground state.", "In a wide-gap oxide of Ti, V, Nb, Ta, Mo or W, the gap in r²SCAN is typically 0 to 15% below the measured edge of absorption, by our tests."], "caution": "The crystal's structure or ground state is in some doubt; see the notes after the results.", "structure": {"cell": {"a": 10.997, "b": 10.059, "c": 7.465, "beta": 103.58}, "sites": [["Ca", "4g", 0, 0.1879, 0], ["Ca", "4i", 0.2117, 0, 0.3663], ["Mo", "4h", 0, 0.25, 0.5], ["Mo", "4i", 0.2684, 0, 0.9029], ["O", "4i", 0.1453, 0, 0.0316], ["O", "4i", 0.202, 0, 0.6658], ["O", "8j", 0.0445, 0.1551, 0.3218], ["O", "8j", 0.1272, 0.3491, 0.6037], ["O", "8j", 0.1418, 0.3566, 0.0397]], "relaxed_in": "r²SCAN", "starting_structure": "a guess, made by putting other elements into another crystal's structure, and relaxing or resizing it with learned potentials"}, "values": {"mean_charges_e": {"Ca": 1.66, "Mo": 2.73, "O": -1.1}, "charges_of_unlike_sites_e": {"O1": -1.23, "O2": -1.07, "O3": -1.16, "O4": -1.04, "O5": -1.04}, "mean_basin_volumes_Å3": {"Ca": 12.2, "Mo": 11.3, "O": 18.8}}, "ground_state": {"method": "r²SCAN", "program": "our DFT code", "energy_above_hull_meV_per_atom": 70, "magnetic_order": "none"}, "notes_on_the_results": {"notes": ["The remaining notes are on the crystal's structure and ground state.", "The crystal lies 70 meV per atom above another structure of this formula, a measured one (COD 1570754) in space group I4_1/a."]}, "run_times": {"this_property": ["Our DFT code, r²SCAN single point with Bader charges (24 atoms, 96 k-points): 13 s on 16 vCPUs (AMD EPYC)."]}}